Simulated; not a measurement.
{"formula": "Hf6CoSb2", "space_group": "P-62m", "property": "plasma frequency and Fermi velocity", "method": {"name": "r²SCAN", "program": "The DFT code and BoltzTraP2 26.3.1", "known_error": "In our tests on 28 metals, its plasma frequencies missed the measured ones by 13% in the median and were mostly too high, most of all in the magnets Fe and FeSn, at 1.7 and 2.6 times the measured."}, "notes": ["BoltzTraP2 interpolated the bands from 120 irreducible k-points. The sums over the Fermi surface are at 300 K, without spin–orbit coupling. The plasma frequency is Drude's, unscreened. All electrons are taken to have one mean free path λ, which isn't calculated. Correlations that make electrons heavier are left out."], "structure": {"cell": {"a": 7.704, "c": 3.572}, "sites": [["Hf", "3f", 0.3977, 0, 0], ["Hf", "3g", 0.7613, 0, 0.5], ["Co", "1a", 0, 0, 0], ["Sb", "2d", "1/3", "2/3", 0.5]], "relaxed_in": "r²SCAN", "starting_structure": "a calculated one from the Materials Project"}, "values": {"plasma_frequency_eV": 3.36, "rms_fermi_velocity_1e5_m_per_s": 4.05, "resistivity_times_mean_free_path_1e-16_ohm_m2": 17.9, "lowest_plasma_frequency_eV": 1.66, "highest_plasma_frequency_eV": 5.32, "resistivity_times_mean_free_path_along_best_axis_1e-16_ohm_m2": 7.27, "resistivity_times_mean_free_path_along_worst_axis_1e-16_ohm_m2": 66.2}, "ground_state": {"method": "r²SCAN", "program": "dft", "energy_above_hull_meV_per_atom": 0, "magnetic_order": "none"}, "notes_on_the_results": {"notes": ["The plasma frequency is 1.66 eV in the ab plane and 5.32 along c, with a root mean square of 3.36. On their own k-mesh, these sums have 0.54 states per eV and atom at the Fermi level.", "The resistivity times λ is 66.2 × 10⁻¹⁶ Ω m² in the ab plane and 7.27 along c, with a harmonic mean of 17.9."]}, "run_times": {"this_property": ["r²SCAN single point with band energies (9 atoms, 275 k-points, bands at 49 k-points): 29 s on 4 vCPUs (AMD EPYC).", "r²SCAN single point with band energies, 2 runs (9 atoms, 275 k-points): 16 s (bands at 120 k-points) and 33 s (bands at 320 k-points) on 16 vCPUs (AMD EPYC).", "BoltzTraP2, band interpolation and Boltzmann transport, 2 runs (9 atoms, 8 bands): 3 s (49 irreducible k-points) and 3 s (120 irreducible k-points) on 4 vCPUs (AMD EPYC).", "Together these used 15 vCPU-minutes."]}}